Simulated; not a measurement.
{"material": "amorphous Ti₀.₆Hf₀.₄O₂ on Si", "family": "amorphous insulators on silicon, germanium and other cubic channels", "design": {"channel": "Si", "host": "Ti", "guest": "Hf", "share": 0.4, "nitrogen": 0}, "what": "one periodic stack of amorphous Ti₀.₆Hf₀.₄O₂ and Si(001), with two interfaces", "formula": "Hf15Ti23O92Si88", "method": "A stack is periodic, with two abrupt interfaces on Si(001), and has no native oxide, interlayer, hydrogen or fixed charge. The insulator has just enough extra anions to take the electrons of the faces' cut bonds. The insulator was melted and quenched between the faces by the learned potential PET-MAD, with every mass set to 25 u, under restraints that keep the channel whole, its back bonds free of anions, the anions apart and the film unpolarised. Then r²SCAN relaxed it for up to about eight steps at one k-point, with the channel's inner planes held, and lined up the two sides by the potentials at their atoms. The insulator's edges are medians over 6 cells of the glass alone, which PET-MAD quenched and r²SCAN relaxed. They are from PBE0 with 1/ε∞ of exact exchange, in one snapshot of PET-MAD's zero-point and 300 K vibrations. The channel's edges are HSE06's at r²SCAN's lattice, with the valence edge raised as spin–orbit coupling raises r²SCAN's. The code is our DFT code, but for the channel's lattice and spin–orbit shift and the glass's ε∞, which are VASP's.", "check_against_measurements": {"summary": "This method failed its check, against internal photoemission from one group on 12 channels and photoemission from seven groups on silicon. Between channels, a change in the insulator's conduction edge over the channel's valence edge was 0.68 eV off (root mean square), where 0.5 was allowed and predicting no change gives 0.70. A change of insulator was 0.69 eV off for electrons, against 0.64, and 0.87 for holes, against 0.92. Without silica, both were about twice as far off as predicting no change. Against internal photoemission, the conduction edges of insulators other than silica lay 0.5 eV too low on silicon, on average, and 0.5 eV too high on germanium. Barriers for holes were 0.7 eV too high on average, and Al₂O₃'s and HfO₂'s on silicon 0.9 to 2.3 eV too high. Nine of the alloy channels weren't compared, SiGe among them. The channel's gap, which the barrier for electrons subtracts, is unchecked, as are the density, the permittivity and the bonds.", "properties": {}}, "caveats": ["The potential feels no long-range field, and it sets where the ions near the interface end up, and so the interface's dipole. Melting eight pairs again in r²SCAN moved their mean barriers by up to 0.7 eV, and the standard errors leave that out.", "A stack has a gap if r²SCAN gives it over 0.3 eV at its one k-point. The others are averaged in, and the mean is unsound if they are the majority.", "By our own rule, a cell is partly crystallised if its cations' strongest Bragg peak is over half a perfect crystal's. Glassy ones have 0.15 to 0.4 of it, and some lie between.", "The hybrid's gaps of these glasses can miss those of real films by about 2 eV either way. Silica's is 9.9 eV against a measured 8.9 (Afanas'ev and Stesmans, 2000)."], "against_photoemission": "This very pair wasn't compared. In the check's TiO₂ on Si, the barrier for holes is 1.13 eV above one group's measured value. This design may miss by another amount.", "this_stack": {"electron_barrier_ev": 0.107, "hole_barrier_ev": 3.691, "r2scan_gap_at_one_k_point_ev": 0.229}, "mean_of_all_stacks": {"electron_barrier_ev": 0.3, "hole_barrier_ev": 3.497, "percent_with_a_gap": 60.0}, "partly_crystallised": false, "strongest_bragg_peak_of_the_cations": 0.209, "mean_atom_of_the_channel_faces": {"bonds_to_insulator_anions": 2.0, "bonds_to_insulator_cations": 0.0, "bonds_along_the_face": 0.0, "share_with_under_four_bonds": 0.0}, "largest_force_left_ev_angstrom": 0.148, "quench_ps": 13.8, "structure_from_learned_potential": {"lattice_angstrom": [[10.88, 0.0, 0.0], [0.0, 10.88, 0.0], [0.0, 0.0, 30.57]], "sites_fractional": [["Si", 0.9764, 0.9744, 0.4452], ["Si", 0.2675, 0.2736, 0.4395], ["Si", 0.021, 0.5155, 0.4425], ["Si", 0.2168, 0.7304, 0.4439], ["Si", 0.5168, 0.0099, 0.451], ["Si", 0.7223, 0.2187, 0.4472], ["Si", 0.4749, 0.4757, 0.4534], ["Si", 0.7807, 0.7567, 0.4504], ["Si", 0.1255, 0.3773, 0.3964], ["Si", 0.3782, 0.1185, 0.4026], ["Si", 0.1185, 0.8734, 0.3988], ["Si", 0.3758, 0.6248, 0.4055], ["Si", 0.6201, 0.3722, 0.4053], ["Si", 0.8689, 0.1196, 0.4017], ["Si", 0.6272, 0.8666, 0.4065], ["Si", 0.8751, 0.6215, 0.4002], ["Si", 0.9958, 0.2464, 0.3567], ["Si", 0.2496, 0.9994, 0.3569], ["Si", 0.9962, 0.7475, 0.3548], ["Si", 0.2544, 0.5046, 0.3557], ["Si", 0.499, 0.2491, 0.3573], ["Si", 0.7457, 0.9936, 0.3574], ["Si", 0.5003, 0.7485, 0.3593], ["Si", 0.7455, 0.4959, 0.3581], ["Si", 0.125, 0.125, 0.3114], ["Si", 0.375, 0.375, 0.3114], ["Si", 0.125, 0.625, 0.3114], ["Si", 0.375, 0.875, 0.3114], ["Si", 0.625, 0.125, 0.3114], ["Si", 0.875, 0.375, 0.3114], ["Si", 0.625, 0.625, 0.3114], ["Si", 0.875, 0.875, 0.3114], ["Si", 0.0, 0.0, 0.2669], ["Si", 0.25, 0.25, 0.2669], ["Si", 0.0, 0.5, 0.2669], ["Si", 0.25, 0.75, 0.2669], ["Si", 0.5, 0.0, 0.2669], ["Si", 0.75, 0.25, 0.2669], ["Si", 0.5, 0.5, 0.2669], ["Si", 0.75, 0.75, 0.2669], ["Si", 0.125, 0.375, 0.2224], ["Si", 0.375, 0.125, 0.2224], ["Si", 0.125, 0.875, 0.2224], ["Si", 0.375, 0.625, 0.2224], ["Si", 0.625, 0.375, 0.2224], ["Si", 0.875, 0.125, 0.2224], ["Si", 0.625, 0.875, 0.2224], ["Si", 0.875, 0.625, 0.2224], ["Si", 0.0, 0.25, 0.1779], ["Si", 0.25, 0.0, 0.1779], ["Si", 0.0, 0.75, 0.1779], ["Si", 0.25, 0.5, 0.1779], ["Si", 0.5, 0.25, 0.1779], ["Si", 0.75, 0.0, 0.1779], ["Si", 0.5, 0.75, 0.1779], ["Si", 0.75, 0.5, 0.1779], ["Si", 0.125, 0.125, 0.1335], ["Si", 0.375, 0.375, 0.1335], ["Si", 0.125, 0.625, 0.1335], ["Si", 0.375, 0.875, 0.1335], ["Si", 0.625, 0.125, 0.1335], ["Si", 0.875, 0.375, 0.1335], ["Si", 0.625, 0.625, 0.1335], ["Si", 0.875, 0.875, 0.1335], ["Si", 0.9942, 0.0028, 0.0893], ["Si", 0.2551, 0.2498, 0.0878], ["Si", 0.0012, 0.5007, 0.087], ["Si", 0.2507, 0.7528, 0.0902], ["Si", 0.4997, 0.9974, 0.0883], ["Si", 0.7522, 0.2503, 0.0884], ["Si", 0.5026, 0.4946, 0.0894], ["Si", 0.7559, 0.7487, 0.0873], ["Si", 0.1347, 0.3794, 0.0431], ["Si", 0.3784, 0.1218, 0.0423], ["Si", 0.1215, 0.8777, 0.0476], ["Si", 0.3823, 0.6289, 0.0484], ["Si", 0.6288, 0.3727, 0.0432], ["Si", 0.8767, 0.1295, 0.0421], ["Si", 0.6314, 0.8783, 0.0441], ["Si", 0.882, 0.6273, 0.0395], ["Si", 0.0276, 0.2369, 1.0], ["Si", 0.2219, 0.018, 0.0026], ["Si", 0.032, 0.7409, 0.9966], ["Si", 0.2412, 0.5333, 0.0021], ["Si", 0.526, 0.2253, 0.9988], ["Si", 0.7335, 0.0197, 0.9978], ["Si", 0.5323, 0.7237, 0.0042], ["Si", 0.7381, 0.5123, 0.9977], ["O", 0.406, 0.7003, 0.5577], ["O", 0.6907, 0.0199, 0.6387], ["O", 0.7622, 0.2292, 0.6542], ["O", 0.3187, 0.5059, 0.9563], ["Hf", 0.8653, 0.8649, 0.9045], ["O", 0.8054, 0.7016, 0.6241], ["O", 0.1513, 0.185, 0.7386], ["O", 0.2673, 0.9901, 0.7646], ["O", 0.9498, 0.794, 0.5552], ["O", 0.0082, 0.3802, 0.7195], ["O", 0.4889, 0.9589, 0.83], ["O", 0.5086, 0.5743, 0.7087], ["Ti", 0.0305, 0.2819, 0.772], ["O", 0.872, 0.9845, 0.7024], ["Ti", 0.81, 0.7151, 0.5558], ["O", 0.0563, 0.8768, 0.665], ["Hf", 0.8848, 0.3653, 0.5333], ["Ti", 0.9105, 0.5188, 0.7456], ["O", 0.2482, 0.0698, 0.5494], ["Hf", 0.6487, 0.8727, 0.8338], ["O", 0.377, 0.425, 0.5919], ["Ti", 0.9541, 0.575, 0.8412], ["O", 0.2272, 0.3929, 0.7777], ["O", 0.2738, 0.3751, 0.6858], ["Hf", 0.3317, 0.5105, 0.7316], ["O", 0.4655, 0.2864, 0.9553], ["O", 0.6129, 0.4329, 0.8199], ["O", 0.1008, 0.8115, 0.7388], ["O", 0.8826, 0.5406, 0.5694], ["O", 0.6294, 0.1229, 0.9841], ["O", 0.7814, 0.4884, 0.6554], ["O", 0.0143, 0.9787, 0.8843], ["O", 0.9687, 0.4593, 0.487], ["O", 0.6335, 0.6962, 0.805], ["O", 0.1222, 0.6195, 0.4561], ["O", 0.1998, 0.8816, 0.5893], ["O", 0.0142, 0.9802, 0.7891], ["Ti", 0.3193, 0.2416, 0.7593], ["Ti", 0.3313, 0.0091, 0.8249], ["O", 0.5846, 0.9957, 0.712], ["O", 0.5437, 0.3415, 0.6568], ["Ti", 0.2978, 0.6646, 0.8347], ["O", 0.4592, 0.8212, 0.7468], ["O", 0.0231, 0.4101, 0.6347], ["Hf", 0.9356, 0.1091, 0.8401], ["O", 0.6358, 0.6216, 0.9897], ["O", 0.1354, 0.6327, 0.9887], ["O", 0.983, 0.3022, 0.9552], ["O", 0.1888, 0.2312, 0.4816], ["Ti", 0.7268, 0.9072, 0.7219], ["Ti", 0.8657, 0.0774, 0.6486], ["O", 0.5947, 0.5431, 0.6028], ["O", 0.7353, 0.3331, 0.5728], ["O", 0.2316, 0.6319, 0.6986], ["O", 0.4426, 0.1504, 0.635], ["O", 0.0858, 0.2352, 0.8301], ["Ti", 0.3905, 0.3917, 0.9175], ["Ti", 0.3702, 0.3179, 0.6372], ["Hf", 0.3922, 0.9736, 0.7193], ["Hf", 0.6556, 0.6416, 0.6573], ["Hf", 0.1726, 0.8877, 0.904], ["Ti", 0.5993, 0.9071, 0.6052], ["O", 0.9275, 0.6593, 0.7848], ["O", 0.79, 0.9506, 0.9557], ["O", 0.0151, 0.1491, 0.6726], ["Hf", 0.1807, 0.3993, 0.8456], ["O", 0.9597, 0.6142, 0.6967], ["O", 0.7163, 0.763, 0.8833], ["O", 0.4715, 0.7069, 0.8648], ["Hf", 0.2924, 0.0525, 0.6142], ["O", 0.7896, 0.2762, 0.4889], ["O", 0.9739, 0.439, 0.7982], ["O", 0.0081, 0.8046, 0.9485], ["O", 0.7609, 0.689, 0.4976], ["O", 0.6872, 0.835, 0.564], ["Hf", 0.0825, 0.0011, 0.7202], ["Ti", 0.0412, 0.8515, 0.6033], ["Ti", 0.9294, 0.5606, 0.6269], ["O", 0.0336, 0.0271, 0.4907], ["O", 0.3494, 0.1787, 0.8109], ["Ti", 0.5439, 0.6892, 0.753], ["O", 0.6551, 0.2375, 0.7396], ["O", 0.7898, 0.9834, 0.8579], ["O", 0.5076, 0.5105, 0.5044], ["O", 0.8657, 0.2461, 0.8791], ["O", 0.5574, 0.7893, 0.6428], ["O", 0.7874, 0.452, 0.9526], ["Ti", 0.1151, 0.1417, 0.5222], ["O", 0.5254, 0.5123, 0.9088], ["O", 0.6193, 0.1166, 0.4635], ["O", 0.2216, 0.8332, 0.8306], ["O", 0.0091, 0.2437, 0.5504], ["O", 0.4412, 0.9531, 0.5885], ["O", 0.2479, 0.9363, 0.9598], ["O", 0.0583, 0.6783, 0.6244], ["O", 0.385, 0.6215, 0.7831], ["Ti", 0.6937, 0.3718, 0.6256], ["O", 0.2212, 0.2245, 0.6272], ["Ti", 0.6184, 0.3817, 0.7627], ["O", 0.2568, 0.7195, 0.9018], ["Hf", 0.342, 0.8661, 0.5371], ["O", 0.4549, 0.9484, 0.4939], ["O", 0.9008, 0.1899, 0.7808], ["Ti", 0.0929, 0.7135, 0.6862], ["O", 0.1441, 0.6047, 0.8223], ["O", 0.448, 0.3709, 0.753], ["O", 0.2553, 0.9871, 0.6766], ["O", 0.8135, 0.5264, 0.8684], ["O", 0.4638, 0.7572, 0.9583], ["Hf", 0.0525, 0.8053, 0.802], ["Ti", 0.4067, 0.6546, 0.9166], ["O", 0.7506, 0.4848, 0.7456], ["Ti", 0.0962, 0.3044, 0.67], ["O", 0.2447, 0.7965, 0.49], ["Hf", 0.596, 0.1659, 0.6813], ["O", 0.2701, 0.0223, 0.8779], ["O", 0.8768, 0.87, 0.4597], ["O", 0.3692, 0.3701, 0.4586], ["O", 0.6888, 0.7397, 0.7157], ["O", 0.2723, 0.3058, 0.8923], ["O", 0.9715, 0.7437, 0.8614], ["O", 0.9409, 0.0004, 0.6053], ["O", 0.3242, 0.5145, 0.866], ["O", 0.0352, 0.4615, 0.8828], ["Hf", 0.6336, 0.5779, 0.859], ["O", 0.4202, 0.157, 0.7199], ["Ti", 0.4675, 0.5479, 0.5619], ["Ti", 0.8974, 0.3783, 0.9114], ["O", 0.1256, 0.1275, 0.9885], ["O", 0.737, 0.9127, 0.7783]]}, "structure_after_r2scan": {"lattice_angstrom": [[10.88, 0.0, 0.0], [0.0, 10.88, 0.0], [0.0, 0.0, 30.57]], "sites_fractional": [["Si", 0.9759, 0.977, 0.4432], ["Si", 0.2684, 0.2754, 0.4381], ["Si", 0.0231, 0.5206, 0.4419], ["Si", 0.2175, 0.7352, 0.4437], ["Si", 0.5174, 0.0154, 0.4502], ["Si", 0.7234, 0.221, 0.4447], ["Si", 0.4719, 0.4797, 0.452], ["Si", 0.7796, 0.7627, 0.4467], ["Si", 0.1247, 0.3794, 0.3966], ["Si", 0.3779, 0.1203, 0.4023], ["Si", 0.1194, 0.8759, 0.3985], ["Si", 0.3749, 0.6286, 0.4055], ["Si", 0.6201, 0.3764, 0.4054], ["Si", 0.8693, 0.1219, 0.4005], ["Si", 0.6247, 0.8704, 0.4059], ["Si", 0.8762, 0.6234, 0.3996], ["Si", 0.9971, 0.2479, 0.3561], ["Si", 0.2505, 0.0003, 0.3564], ["Si", 0.9978, 0.749, 0.3543], ["Si", 0.2546, 0.5055, 0.3556], ["Si", 0.4999, 0.2508, 0.3571], ["Si", 0.7462, 0.9945, 0.3566], ["Si", 0.5003, 0.7496, 0.3586], ["Si", 0.7464, 0.497, 0.3576], ["Si", 0.125, 0.125, 0.3114], ["Si", 0.375, 0.375, 0.3114], ["Si", 0.125, 0.625, 0.3114], ["Si", 0.375, 0.875, 0.3114], ["Si", 0.625, 0.125, 0.3114], ["Si", 0.875, 0.375, 0.3114], ["Si", 0.625, 0.625, 0.3114], ["Si", 0.875, 0.875, 0.3114], ["Si", 0.0, 0.0, 0.2669], ["Si", 0.25, 0.25, 0.2669], ["Si", 0.0, 0.5, 0.2669], ["Si", 0.25, 0.75, 0.2669], ["Si", 0.5, 0.0, 0.2669], ["Si", 0.75, 0.25, 0.2669], ["Si", 0.5, 0.5, 0.2669], ["Si", 0.75, 0.75, 0.2669], ["Si", 0.125, 0.375, 0.2224], ["Si", 0.375, 0.125, 0.2224], ["Si", 0.125, 0.875, 0.2224], ["Si", 0.375, 0.625, 0.2224], ["Si", 0.625, 0.375, 0.2224], ["Si", 0.875, 0.125, 0.2224], ["Si", 0.625, 0.875, 0.2224], ["Si", 0.875, 0.625, 0.2224], ["Si", 0.0, 0.25, 0.1779], ["Si", 0.25, 0.0, 0.1779], ["Si", 0.0, 0.75, 0.1779], ["Si", 0.25, 0.5, 0.1779], ["Si", 0.5, 0.25, 0.1779], ["Si", 0.75, 0.0, 0.1779], ["Si", 0.5, 0.75, 0.1779], ["Si", 0.75, 0.5, 0.1779], ["Si", 0.125, 0.125, 0.1335], ["Si", 0.375, 0.375, 0.1335], ["Si", 0.125, 0.625, 0.1335], ["Si", 0.375, 0.875, 0.1335], ["Si", 0.625, 0.125, 0.1335], ["Si", 0.875, 0.375, 0.1335], ["Si", 0.625, 0.625, 0.1335], ["Si", 0.875, 0.875, 0.1335], ["Si", 0.9944, 0.0018, 0.0891], ["Si", 0.255, 0.249, 0.0872], ["Si", 0.0011, 0.5007, 0.0867], ["Si", 0.2492, 0.7539, 0.0902], ["Si", 0.4984, 0.9987, 0.088], ["Si", 0.7516, 0.2502, 0.088], ["Si", 0.5018, 0.4948, 0.0894], ["Si", 0.7549, 0.7491, 0.0873], ["Si", 0.1327, 0.3775, 0.0422], ["Si", 0.3763, 0.1204, 0.0403], ["Si", 0.1195, 0.876, 0.0465], ["Si", 0.3803, 0.6299, 0.0487], ["Si", 0.6255, 0.3717, 0.0426], ["Si", 0.8749, 0.1269, 0.0418], ["Si", 0.6295, 0.8785, 0.0439], ["Si", 0.8791, 0.6265, 0.0391], ["Si", 0.026, 0.2319, 0.9999], ["Si", 0.2193, 0.0146, 0.0011], ["Si", 0.0276, 0.7392, 0.996], ["Si", 0.2374, 0.5359, 0.0032], ["Si", 0.5249, 0.2254, 0.9974], ["Si", 0.7303, 0.0195, 0.9974], ["Si", 0.53, 0.7241, 0.0044], ["Si", 0.7331, 0.5127, 0.9982], ["O", 0.3982, 0.7102, 0.5573], ["O", 0.6959, 0.949, 0.6448], ["O", 0.7058, 0.2006, 0.6453], ["O", 0.3202, 0.5126, 0.9574], ["Hf", 0.8528, 0.8627, 0.903], ["O", 0.7856, 0.6865, 0.629], ["O", 0.121, 0.1837, 0.7375], ["O", 0.2864, 0.0499, 0.7808], ["O", 0.9206, 0.7978, 0.5562], ["O", 0.9809, 0.3841, 0.7178], ["O", 0.4929, 0.0062, 0.8432], ["O", 0.4892, 0.5645, 0.7175], ["Ti", 0.0028, 0.2899, 0.7712], ["O", 0.841, 0.9965, 0.7058], ["Ti", 0.7881, 0.7074, 0.5523], ["O", 0.0193, 0.8859, 0.6641], ["Hf", 0.8857, 0.3657, 0.5308], ["Ti", 0.8857, 0.5249, 0.7422], ["O", 0.2508, 0.0691, 0.5498], ["Hf", 0.6312, 0.8948, 0.8332], ["O", 0.3534, 0.438, 0.5887], ["Ti", 0.9392, 0.568, 0.84], ["O", 0.1884, 0.3928, 0.775], ["O", 0.2447, 0.3902, 0.6826], ["Hf", 0.2962, 0.5129, 0.7338], ["O", 0.4675, 0.2881, 0.9528], ["O", 0.5931, 0.4725, 0.8098], ["O", 0.0855, 0.8301, 0.7375], ["O", 0.8701, 0.5448, 0.567], ["O", 0.6285, 0.1236, 0.9819], ["O", 0.7685, 0.4627, 0.649], ["O", 0.001, 0.9719, 0.8812], ["O", 0.9696, 0.4645, 0.4866], ["O", 0.6098, 0.721, 0.8037], ["O", 0.1236, 0.6242, 0.4568], ["O", 0.1722, 0.8937, 0.5903], ["O", 0.9863, 0.983, 0.7876], ["Ti", 0.2857, 0.2435, 0.7648], ["Ti", 0.3435, 0.0767, 0.8378], ["O", 0.5383, 0.0102, 0.7013], ["O", 0.5108, 0.3634, 0.6564], ["Ti", 0.2746, 0.6595, 0.8383], ["O", 0.4249, 0.8367, 0.7496], ["O", 0.0055, 0.412, 0.6321], ["Hf", 0.9217, 0.1109, 0.84], ["O", 0.6324, 0.6228, 0.988], ["O", 0.132, 0.6325, 0.9867], ["O", 0.9746, 0.2929, 0.9547], ["O", 0.1926, 0.2307, 0.4812], ["Ti", 0.6852, 0.9204, 0.7151], ["Ti", 0.828, 0.0685, 0.6453], ["O", 0.5854, 0.5321, 0.6004], ["O", 0.7303, 0.3316, 0.5677], ["O", 0.2119, 0.6445, 0.6991], ["O", 0.415, 0.1699, 0.6331], ["O", 0.0671, 0.2363, 0.8283], ["Ti", 0.3801, 0.3946, 0.9186], ["Ti", 0.3386, 0.3335, 0.6343], ["Hf", 0.3609, 0.9917, 0.7246], ["Hf", 0.6477, 0.6167, 0.6644], ["Hf", 0.1573, 0.8792, 0.904], ["Ti", 0.5742, 0.8686, 0.6109], ["O", 0.9213, 0.6601, 0.7813], ["O", 0.7838, 0.9501, 0.9541], ["O", 0.9771, 0.1542, 0.6703], ["Hf", 0.1749, 0.3882, 0.8491], ["O", 0.9457, 0.6178, 0.695], ["O", 0.6979, 0.7705, 0.8808], ["O", 0.4506, 0.7111, 0.8639], ["Hf", 0.2736, 0.0553, 0.6167], ["O", 0.7968, 0.2764, 0.4859], ["O", 0.926, 0.4382, 0.7949], ["O", 0.0018, 0.8014, 0.9465], ["O", 0.7532, 0.6937, 0.4939], ["O", 0.6536, 0.8075, 0.565], ["Hf", 0.0287, 0.0122, 0.7185], ["Ti", 0.0152, 0.8608, 0.6022], ["Ti", 0.914, 0.5644, 0.6249], ["O", 0.0349, 0.0297, 0.4889], ["O", 0.3253, 0.2454, 0.8246], ["Ti", 0.5111, 0.7035, 0.756], ["O", 0.6269, 0.2747, 0.7363], ["O", 0.7803, 0.9836, 0.8554], ["O", 0.4997, 0.5182, 0.5038], ["O", 0.8465, 0.2404, 0.8791], ["O", 0.5279, 0.7419, 0.6428], ["O", 0.7811, 0.4531, 0.9522], ["Ti", 0.1163, 0.1423, 0.5209], ["O", 0.5192, 0.5229, 0.9075], ["O", 0.6208, 0.1207, 0.4627], ["O", 0.191, 0.8155, 0.8319], ["O", 0.0106, 0.2456, 0.5481], ["O", 0.4235, 0.9458, 0.5969], ["O", 0.2408, 0.9315, 0.9574], ["O", 0.0404, 0.6866, 0.6237], ["O", 0.3545, 0.6297, 0.7837], ["Ti", 0.6657, 0.3718, 0.6168], ["O", 0.1926, 0.2266, 0.6271], ["Ti", 0.5777, 0.4235, 0.7543], ["O", 0.2441, 0.7114, 0.9025], ["Hf", 0.3386, 0.8823, 0.5363], ["O", 0.4568, 0.958, 0.4949], ["O", 0.8799, 0.1895, 0.7804], ["Ti", 0.0736, 0.7245, 0.6853], ["O", 0.1286, 0.5787, 0.8263], ["O", 0.409, 0.3752, 0.7555], ["O", 0.2305, 0.9947, 0.6803], ["O", 0.7946, 0.5319, 0.8661], ["O", 0.4615, 0.7623, 0.9581], ["Hf", 0.0304, 0.8111, 0.8009], ["Ti", 0.4012, 0.6578, 0.9184], ["O", 0.7214, 0.5196, 0.7301], ["Ti", 0.0698, 0.3035, 0.6681], ["O", 0.2466, 0.8062, 0.4893], ["Hf", 0.5517, 0.1965, 0.6841], ["O", 0.2448, 0.0238, 0.8773], ["O", 0.8764, 0.8731, 0.4585], ["O", 0.3688, 0.3719, 0.4579], ["O", 0.6522, 0.7537, 0.715], ["O", 0.246, 0.3119, 0.904], ["O", 0.9493, 0.7379, 0.8585], ["O", 0.9141, 0.0102, 0.6014], ["O", 0.32, 0.5018, 0.8657], ["O", 0.0143, 0.4479, 0.8809], ["Hf", 0.6198, 0.5967, 0.8582], ["O", 0.3853, 0.1763, 0.7208], ["Ti", 0.4542, 0.557, 0.5605], ["Ti", 0.8852, 0.369, 0.9133], ["O", 0.1235, 0.124, 0.9859], ["O", 0.679, 0.9427, 0.7725]]}, "definitions": "The barrier for holes is the channel's valence edge less the insulator's, and that for electrons is the insulator's conduction edge less the channel's. By our own rule, the glass's valence edge passes over one filled level for every 20 anions, which in oxides usually puts it 0.2 to 0.7 eV under the highest, and with nitrogen can put it further. Its conduction edge passes over up to as many empty levels that are spread over fewer than ten atoms.", "run_times": ["r²SCAN and HSE06 on the channel's crystal in our DFT code (8 atoms): 26 s on 16 vCPUs (Intel Xeon).", "melt, quench and vibrations of the glass with PET-MAD, 6 runs (105 atoms): 894 to 1,101 s each on 4 vCPUs (Intel Xeon).", "r²SCAN relaxation of the glass in our DFT code, 6 runs (105 atoms): 194 to 494 s each on 16 vCPUs (AMD EPYC).", "levels of the glass in our DFT code, once with HSE06 and twice with dielectric-dependent PBE0, 6 runs (105 atoms): 345 to 821 s each on 16 vCPUs (AMD EPYC, Intel Xeon).", "melt and quench of the insulator on the channel with PET-MAD, 10 runs (218 atoms): 534 to 1,273 s each on 16 vCPUs (AMD EPYC, Intel Xeon).", "r²SCAN relaxation of the stack in our DFT code, 10 runs (218 atoms): 146 to 523 s each on 16 vCPUs (AMD EPYC, Intel Xeon)."]}